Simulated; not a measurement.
{"formula": "YSc4S4", "space_group": "C2/m", "property": "relaxed structure and formation energy", "method": {"name": "r²SCAN", "program": "dft", "known_error": "On compounds other than oxides and halides in our tests, it missed measured formation enthalpies by 0.06 eV per atom and volumes by 1.6% on average. Its competing phases and elements may have used any of our builds. Put on one zero, their energies agreed within 0.13 meV per atom in nine of ten, but about one magnetic run in fifty ended in another state."}, "notes": ["The hull is built from a list of measured and predicted phases of these elements, in the same method. Most of those were relaxed by a learned potential and then loosely by DFT, which in a few left the potential's cell as it was.", "In our tests the cohesive energies of 22 transition metals missed by 0.4 eV per atom on average, and a compound carries its elements' errors in proportion.", "The states at the Fermi level are averaged over about 0.1 eV.", "A label such as Sc1 counts that element's sites, in the structure's order.", "The formation energy is relative to hcp Y (ferromagnetic in r²SCAN, unlike the real metal; the moments lower that metal by about 40 meV per Y atom), hcp Sc (ferromagnetic in r²SCAN, unlike the real metal; the moments lower that metal by about 40 meV per Sc atom) and orthorhombic S₈.", "Our list of phases has no other structure of this formula, so none was compared."], "structure": {"cell": {"a": 12.288, "b": 3.695, "c": 9.003, "beta": 119.58}, "sites": [["Y", "2a", 0, 0, 0], ["Sc", "4i", 0.2073, 0, 0.8003], ["Sc", "4i", 0.4008, 0, 0.6024], ["S", "4i", 0.2038, 0, 0.3115], ["S", "4i", 0.3945, 0, 0.1094]], "relaxed_in": "r²SCAN", "before_relaxation": {"source": "a calculated one from the Alexandria database", "space_group": "C2/m", "cell": {"a": 12.308, "b": 3.716, "c": 8.997, "beta": 119.41}, "sites": [["Y", "2a", 0, 0, 0], ["Sc", "4i", 0.2095, 0, 0.8032], ["Sc", "4i", 0.3996, 0, 0.6036], ["S", "4i", 0.2044, 0, 0.3115], ["S", "4i", 0.3951, 0, 0.1113]]}}, "values": {"formation_energy_eV_per_atom": -1.879, "energy_above_hull_meV_per_atom": 39, "cohesive_energy_eV_per_atom": 5.44, "band_gap_eV": 0.0, "states_at_fermi_level_per_eV_per_atom": 0.56, "unenhanced_sommerfeld_coefficient_mJ_per_K2_per_mol_of_atoms": 1.33, "density_g_per_cm3": 3.71, "volume_Å3_per_atom": 19.75, "magnetic_order": "none", "dimensions_of_bonding": 3, "is_polar": false, "nearest_neighbours_Å": {"Sc–S": 2.54, "Y–S": 2.68}, "neighbours": {"Y": "6 S (2 at 2.68 and 4 at 2.71 Å), 8 Sc (4 at 3.63 and 4 at 3.66 Å) and 2 Y at 3.70 Å [YS₆ octahedron, angles 86 to 94°]", "Sc1": "5 S (2 at 2.58 and 3 at 2.59 Å), 9 Sc at 3.61 to 3.76 Å and 2 Y at 3.63 Å", "Sc2": "4 S (1 at 2.54, 1 at 2.57 and 2 at 2.58 Å), 10 Sc at 3.61 to 3.76 Å and 2 Y at 3.66 Å", "S1": "5 Sc (1 at 2.54, 2 at 2.58 and 2 at 2.59 Å) and 1 Y at 2.68 Å", "S2": "4 Sc (1 at 2.57, 2 at 2.58 and 1 at 2.59 Å) and 2 Y at 2.71 Å"}, "lowest_mixture_of_other_formulas": [{"formula": "ScS", "space_group": "P6_3/mmc", "share_of_atoms": 0.667, "formation_energy_eV_per_atom": -2.123, "structure_is_by_analogy": true}, {"formula": "YS", "space_group": "Fm-3m", "share_of_atoms": 0.222, "formation_energy_eV_per_atom": -2.264, "structure_is_from": "the Materials Project"}, {"formula": "Sc", "share_of_atoms": 0.111}], "energy_above_that_mixture_meV_per_atom": 39}, "notes_on_the_results": {"notes": ["DFT reaches this structure both by itself and after a learned potential has taken the relaxation's first steps. No distortion of lower symmetry was looked for, except any that an order of spins or orbitals brings, so the crystal may be unstable against one.", "Through its 6 S, Y shares edges with 2 Y and 10 Sc, and corners with 6 Sc. Through its 5 S, Sc1 shares edges with 3 Y and 5 Sc, and corners with 2 Y and 7 Sc (Sc–S–Sc 92 to 175°). Through its 4 S, Sc2 shares edges with 2 Y and 3 Sc, and corners with 1 Y and 9 Sc (Sc–S–Sc 91 to 175°).", "No lower state came from starting with parallel or opposed spins."]}, "run_times": {"relaxation_and_ground_state": ["The learned potential PET-MAD, first guess at the structure, which DFT may not use (9 atoms): 11 s on 4 vCPUs (AMD EPYC).", "r²SCAN single point, 6 runs (9 atoms): from 10 s (200 k-points, light settings) to 18 s (54 k-points, spin-polarised) on 4 vCPUs (AMD EPYC), summing to 82 s.", "r²SCAN single point, 9 runs: from 7 s (9 atoms, 200 k-points, spin-polarised, light settings) to 25 s (18 atoms, 120 k-points, spin-polarised, light settings) on 16 vCPUs (AMD EPYC), summing to 2.0 min.", "r²SCAN relaxation, 2 runs (9 atoms): 7 s (108 k-points, 3 steps) and 14 s (216 k-points, 6 steps) on 16 vCPUs (AMD EPYC).", "r²SCAN single point with band energies (9 atoms, 288 k-points, bands at 314 k-points): 12 s on 16 vCPUs (AMD EPYC).", "Together these used 47 vCPU-minutes."]}}